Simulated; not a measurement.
{"formula": "CuGaTe2", "space_group": "I-42d", "property": "point defect", "of": {"defect": "N on Te's site"}, "method": {"name": "r²SCAN+rVV10 supercell at one k-point, searched from several starting structures in PBEsol, corrected for its size, and set against HSE06's band edges", "program": "VASP 6.6.1, with our DFT code for the band edges and the permittivity, and pydefect 0.10.1 for the correction", "known_error": "Twenty-four acceptors' levels were 0.26 eV from measured ones on average, and mostly too deep; formation energies were 0.5 eV off for Schottky and Frenkel pairs, nearly all in halides, and a like calculation of neutral oxygen vacancies was 0.8 eV off."}, "notes": ["Charges from +1 to −1 were calculated, in a supercell of 48 atoms whose images lie 11.2 Å apart. There, at one mean-value k-point, away from Γ, VASP relaxed six defect structures with PBEsol, and then, with r²SCAN+rVV10, the best at each charge that the defect held. A relaxation stops, often at its first step in the second functional, once it is predicted to gain under 4 meV more in the first or 8 meV in the second, and that gain is counted. One that runs out of steps may have up to 50 meV left. The size correction (after Kumagai and Oba) uses a static permittivity of 13.0 to 13.7 by axis.", "N₂ is taken as no richer than at 1000 K and 1 bar, and all else is at 0 K.", "Only the nearest neighbours are listed, so longer bonds may be left out.", "The remaining notes are on the crystal's structure and ground state.", "r²SCAN+rVV10 puts Cu's and Ag's filled d levels too high, so such a compound's gap is typically 0.6 to 1.1 eV too narrow, and can close.", "With spin–orbit coupling a gap in r²SCAN+rVV10 is usually too narrow, so it needn't be nearer the real one than the gap without."], "caution": "The crystal's structure or ground state is in some doubt; see the notes after the results.", "structure": {"cell": {"a": 5.998, "c": 11.964}, "sites": [["Cu", "4a", 0, 0, 0], ["Ga", "4b", 0, 0, 0.5], ["Te", "8d", 0.2383, 0.25, 0.125]], "relaxed_in": "r²SCAN+rVV10", "starting_structure": "a calculated one from the Materials Project"}, "values": {"host_band_gap_eV": 1.39, "stable_charges": [0, -1], "transition_levels": [{"charges": "0/-1", "above_valence_band_eV": 0.03, "below_conduction_band_eV": 1.37, "kind": "shallow acceptor"}], "formation_energy_with_fermi_level_at_valence_band_top_eV": {"0": 2.67, "-1": 2.69}, "formation_energy_with_fermi_level_in_mid_gap_eV": 2.0, "growth_for_these_energies": {"favours_the_defect": "most", "chemical_potentials_from_elements_at_0_K_eV": {"N": -1.03, "Te": -0.43}, "in_equilibrium_with": ["N₂ gas at 1000 K and 1 bar", "solid Cu₃Ga from the Materials Project", "solid GaTe from the Materials Project"]}}, "ground_state": {"method": "r²SCAN+rVV10", "program": "our DFT code", "energy_above_hull_meV_per_atom": 0, "magnetic_order": "none"}, "notes_on_the_results": {"notes": ["Aligned by the mean electrostatic potential, HSE06's valence-band top lies 0.40 eV below r²SCAN+rVV10's, and its conduction-band bottom 0.21 eV above r²SCAN+rVV10's, whose gap is 0.79 eV with the supercell's settings. These values leave out spin–orbit coupling, which narrows the ground state's gap by 0.19 eV. Unless it is said below, a deep level stays put while those edges move, so its depth changes by that edge's shift.", "The level (0/−1) is shallow: no deeper state of its hole was found by a search that began in PBEsol, and a hydrogen-like model with a calculated band mass of 0.34 free-electron masses binds it by roughly 0.026 eV.", "At a charge of −1, it has 2 Ga at 1.95 Å and 2 Cu at 1.98 Å, where Te had 2 Cu at 2.55 Å and 2 Ga at 2.64 Å, and 2 Cu atoms have moved 0.7 Å towards the defect's site.", "The remaining notes are on the crystal's structure and ground state.", "Learned potentials relaxed some other structures of this formula and put them higher, and DFT didn't calculate them, so one may still be lower."]}, "run_times": {"this_property": ["Our DFT code, r²SCAN single point, 2 runs (8 atoms): 7 s (75 k-points) and 12 s (200 k-points) on 4 vCPUs (AMD EPYC).", "Our DFT code, r²SCAN single point with band energies, 3 runs (8 atoms): from 9 s (147 k-points, bands at 3 k-points) to 21 s (147 k-points, bands at 70 k-points) on 4 vCPUs (AMD EPYC), summing to 39 s.", "Our DFT code, HSE06 single point with band energies (8 atoms, 75 k-points, bands at 2 k-points): 49 s on 16 vCPUs (AMD EPYC).", "Our DFT code, r²SCAN DFPT Γ-point phonons, permittivity and Born charges with their ground state (8 atoms, 147 k-points, further k-points of its own for the field's response): 54 s on 16 vCPUs (AMD EPYC).", "pydefect, finite-size charge corrections, 5 runs: 3 s each on 4 vCPUs, summing to 15 s.", "Its runs, timed or not, include those on the perfect crystal, and any on an element, but not those behind its hull of competing phases."]}}